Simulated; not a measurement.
{"material": "amorphous In₅₀Ga₂₆Zn₁₅Sn₉ oxide", "family": "amorphous oxide semiconductors", "design": {"base": "In", "second": "Ga", "second_percent": 26, "third": "Zn", "third_percent": 15, "fourth": "Sn", "fourth_percent": 9}, "nominal_atomic_percent": {"Ga": 10.53, "In": 20.24, "O": 59.51, "Sn": 3.64, "Zn": 6.07}, "method": "One cell of this glass, which learned potentials quenched from the melt and DFT then relaxed. One cell's values scatter about the glass's. Springs kept the hot anions from pairing. So fast a quench leaves more disorder than a real glass has, and the composition may really crystallise or unmix. VASP then calculated the cells in r²SCAN+rVV10 at one k-point, without spin. A cell counts as relaxed if no force is over 0.15 eV/Å. A learned potential proposes how the ions follow a strain or a field, and directions in which it slides are pinned. That can leave one cell's modulus a fifth too high. The moduli are Voigt's averages, an upper bound. Neighbours are counted within 1.32 times the cation's usual distance to its three nearest anions, and their means are over the cations. The mean bond length averages each kind of bond's median. The formation energy is from the elements' crystals and molecules, whose runs had their own cutoff and k-meshes, with no correction. The electrons' responses are plain r²SCAN's. ε∞ is from our DFT code, by perturbation theory on a 3×3×3 mesh, with the cells as VASP had relaxed them. The ions' part of κ is VASP's, with Born charges from a finite field at one k-point. The spectrum is VASP's, of independent electrons on a 3×3×3 mesh, with the empty bands raised by HSE06's shift. Tauc's line is fitted where α is 30,000 to 200,000 per cm, and no gap is given where it ends well below the cells' lowest transitions. The index is at 633 nm, from our DFT code's ε∞, with that spectrum's dispersion.", "check_against_measurements": {"summary": "Against measurements on dense films and bulk glasses of oxides and oxynitrides, this method's mean error, and its root-mean-square error in a change, were: density 1% low and 5% (45 cases); Young's modulus 18% low and 21% (29 cases); index 1% high and 3% (34 cases); dielectric constant κ 3% low and 37% (76 cases); Tauc gap 13% low and 23% (31 cases, and 1 with no value). Over amorphous materials of all sorts, they were 1% high and 2% for 50 bond lengths, and 1% high and 13% for 53 coordination numbers. No formation energy or thermal conductivity was compared. Those cases had ε∞ from VASP's finite field at one k-point, so the index and κ with our DFT code's ε∞ haven't been compared with measurements.", "properties": {"density": {"bar": "met", "least_change_taken_as_resolved": "12%"}, "Young's modulus": {"bar": "missed, with an error in a change of 21% (23% among films), against a bar of 11% and 64% for predicting no change", "least_change_taken_as_resolved": "26%"}, "refractive index": {"bar": "missed, with an error in a change of 4.1% among films, against a bar of 3.5% and 19% for predicting no change", "least_change_taken_as_resolved": "7%"}, "dielectric constant κ": {"bar": "missed, with an error in a change of 37% (45% among films), against a bar of 15% and 90% for predicting no change", "least_change_taken_as_resolved": "57%"}, "mean bond length": {"bar": "missed, with an error in a change of 2.7% among films, against a bar of 2% and 22% for predicting no change", "least_change_taken_as_resolved": "4%"}, "mean coordination number": {"bar": "missed, with an error in a change of 13% (15% among films), against a bar of 10% and 69% for predicting no change", "least_change_taken_as_resolved": "17%"}}}, "atoms_in_the_cell": {"Ga": 11, "In": 21, "O": 60, "Sn": 3, "Zn": 6}, "density_g_per_cm3": 6.18, "youngs_modulus_gpa": 100.336, "mean_coordination": 5.098, "mean_bond_length_angstrom": 2.051, "formation_energy_ev_per_atom": -1.811, "static_dielectric_constant": 13.157, "refractive_index": 2.094, "bulk_modulus_gpa": 110.569, "shear_modulus_gpa": 37.196, "electronic_dielectric_constant": 4.158, "hse06_gap_between_levels_at_gamma_ev": 2.463, "failures": [], "structure_from_the_learned_potential": {"cubic_cell_side_angstrom": 10.972, "positions_angstrom": {"Ga": [[6.646, 10.241, 3.73], [5.123, 7.056, 0.638], [2.213, 2.679, 6.001], [6.941, 4.829, 9.941], [0.576, 4.499, 1.624], [4.411, 10.455, 8.512], [8.347, 4.115, 1.244], [0.254, 8.53, 5.332], [2.234, 7.212, 0.318], [8.268, 9.517, 6.394], [10.439, 3.403, 7.194]], "In": [[5.226, 2.493, 7.8], [6.768, 8.189, 9.273], [10.018, 7.165, 2.29], [1.857, 10.654, 9.982], [3.952, 4.619, 2.351], [8.329, 0.8, 9.101], [3.888, 5.256, 9.281], [10.486, 5.271, 9.738], [1.155, 5.731, 4.918], [9.301, 6.762, 6.941], [2.45, 1.634, 2.452], [9.206, 4.403, 4.116], [3.015, 10.843, 5.841], [5.325, 2.077, 0.052], [3.878, 7.811, 3.768], [10.928, 0.145, 7.019], [6.721, 6.044, 3.716], [10.262, 8.796, 9.872], [4.445, 5.106, 5.656], [1.266, 9.564, 2.102], [2.855, 7.821, 7.658]], "O": [[8.018, 3.223, 2.833], [8.387, 5.843, 2.432], [1.645, 7.457, 6.009], [1.063, 10.239, 5.466], [1.171, 8.923, 0.052], [5.9, 6.405, 10.061], [7.568, 0.031, 7.235], [7.08, 9.091, 5.081], [10.225, 7.082, 8.827], [6.237, 0.33, 1.025], [5.21, 6.573, 2.373], [7.567, 7.872, 7.372], [6.397, 1.582, 9.311], [5.379, 6.877, 5.053], [2.989, 10.723, 1.822], [0.356, 0.538, 2.347], [3.737, 3.465, 6.629], [9.248, 4.772, 7.72], [6.152, 4.442, 8.372], [0.534, 3.792, 8.773], [2.272, 7.737, 2.349], [6.385, 8.688, 0.439], [10.913, 5.272, 3.186], [8.962, 0.783, 0.147], [8.205, 9.656, 9.696], [1.61, 1.534, 7.339], [10.894, 10.578, 9.049], [10.29, 6.789, 5.127], [2.316, 6.733, 9.431], [2.049, 3.632, 2.147], [8.215, 10.181, 2.733], [4.494, 0.642, 7.132], [3.053, 5.64, 4.115], [3.626, 5.673, 0.496], [1.461, 1.53, 10.834], [9.575, 1.75, 7.68], [4.088, 6.176, 7.426], [4.068, 0.069, 10.244], [9.477, 2.923, 5.484], [3.855, 8.346, 0.22], [6.598, 3.783, 0.452], [5.18, 9.429, 2.936], [6.657, 1.004, 4.338], [9.445, 8.573, 0.838], [6.707, 2.827, 6.346], [10.77, 8.805, 3.454], [8.592, 5.204, 10.622], [9.995, 8.954, 6.733], [0.511, 6.097, 0.63], [2.616, 9.839, 8.162], [2.687, 1.585, 4.578], [10.183, 3.48, 0.941], [9.37, 0.077, 5.309], [3.862, 3.133, 9.53], [0.881, 3.953, 5.951], [3.898, 9.012, 5.542], [7.921, 5.532, 5.366], [5.453, 4.277, 3.895], [5.139, 8.826, 8.183], [4.498, 2.489, 1.968]], "Sn": [[8.038, 1.49, 5.822], [4.709, 9.987, 1.032], [7.967, 10.07, 0.783]], "Zn": [[7.465, 4.469, 6.92], [10.643, 1.543, 0.699], [9.922, 10.775, 3.501], [5.679, 8.346, 6.287], [1.939, 2.577, 9.231], [6.167, 2.55, 3.279]]}}, "structure_relaxed_by_dft": {"cubic_cell_side_angstrom": 10.95, "positions_angstrom": {"Ga": [[6.637, 10.193, 3.721], [5.114, 7.044, 0.64], [2.197, 2.681, 5.977], [6.909, 4.817, 9.908], [0.58, 4.501, 1.614], [4.396, 10.427, 8.491], [8.319, 4.119, 1.236], [0.263, 8.533, 5.31], [2.213, 7.2, 0.339], [8.262, 9.484, 6.384], [10.429, 3.38, 7.183]], "In": [[5.219, 2.49, 7.785], [6.756, 8.161, 9.257], [9.999, 7.154, 2.286], [1.849, 10.634, 9.975], [3.974, 4.603, 2.348], [8.314, 0.792, 9.085], [3.842, 5.246, 9.28], [10.467, 5.26, 9.722], [1.162, 5.735, 4.891], [9.294, 6.74, 6.919], [2.428, 1.645, 2.41], [9.187, 4.356, 4.094], [3.032, 10.842, 5.787], [5.31, 2.071, 0.058], [3.858, 7.781, 3.779], [10.915, 0.135, 7.016], [6.726, 6.074, 3.73], [10.235, 8.776, 9.856], [4.459, 5.078, 5.654], [1.272, 9.556, 2.128], [2.835, 7.802, 7.656]], "O": [[8.023, 3.167, 2.811], [8.365, 5.826, 2.421], [1.681, 7.467, 5.958], [1.074, 10.244, 5.433], [1.152, 8.924, 0.081], [5.859, 6.388, 10.024], [7.533, 0.019, 7.22], [7.104, 9.01, 5.044], [10.218, 7.068, 8.799], [6.227, 0.333, 1.034], [5.21, 6.561, 2.379], [7.562, 7.846, 7.365], [6.403, 1.609, 9.298], [5.369, 6.86, 5.07], [2.991, 10.702, 1.84], [0.362, 0.564, 2.348], [3.731, 3.442, 6.613], [9.239, 4.757, 7.711], [6.13, 4.435, 8.326], [0.546, 3.786, 8.765], [2.241, 7.704, 2.37], [6.363, 8.673, 0.432], [10.886, 5.251, 3.184], [8.943, 0.786, 0.153], [8.18, 9.642, 9.667], [1.582, 1.548, 7.331], [10.866, 10.57, 9.05], [10.281, 6.803, 5.106], [2.266, 6.72, 9.422], [2.062, 3.644, 2.126], [8.208, 10.154, 2.724], [4.478, 0.65, 7.115], [3.062, 5.608, 4.11], [3.606, 5.665, 0.505], [1.479, 1.531, 10.841], [9.55, 1.739, 7.673], [4.028, 6.136, 7.416], [4.068, 0.078, 10.231], [9.467, 2.884, 5.464], [3.829, 8.332, 0.23], [6.559, 3.791, 0.462], [5.162, 9.389, 2.931], [6.635, 0.978, 4.339], [9.396, 8.534, 0.826], [6.691, 2.821, 6.321], [10.737, 8.805, 3.436], [8.564, 5.208, 10.582], [10.005, 8.944, 6.747], [0.488, 6.117, 0.64], [2.594, 9.822, 8.152], [2.672, 1.597, 4.541], [10.164, 3.492, 0.903], [9.346, 0.055, 5.305], [3.856, 3.123, 9.527], [0.869, 3.965, 5.935], [3.917, 9.023, 5.513], [7.943, 5.526, 5.354], [5.485, 4.276, 3.891], [5.117, 8.786, 8.172], [4.493, 2.475, 1.977]], "Sn": [[8.015, 1.474, 5.813], [4.697, 9.971, 1.032], [7.949, 10.053, 0.777]], "Zn": [[7.461, 4.461, 6.897], [10.618, 1.551, 0.687], [9.904, 10.783, 3.493], [5.678, 8.338, 6.281], [1.941, 2.561, 9.215], [6.159, 2.528, 3.272]]}}, "run_times": ["r²SCAN response to a field in our DFT code, 4 runs (99 to 101 atoms): 27 to 30 s each on one H100."]}